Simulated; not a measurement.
{"formula": "SrFeTeO6", "space_group": "P-31c", "property": "magnetic ground state among collinear orders", "method": {"name": "r²SCAN+U (U = 2.5 eV on Fe)", "program": "dft", "known_error": "On oxides and halides with a U in our tests, it told rightly whether a magnet has a net moment or is an antiferromagnet in 158 of 184, missed measured ordered moments by 0.3 μB on average, and gave an order to 10 of 11 that really have none. Its competing phases and elements may have used any of our builds. Put on one zero, their energies agreed within 0.13 meV per atom in nine of ten, but about one magnetic run in fifty ended in another state."}, "notes": ["The moments are spins alone, and a site's is that within a sphere whose radius is about 0.4 of its atom's shortest bond.", "The values with spin–orbit coupling rest on a further run, with no atom moved and the spins started along c. All the others leave it out.", "In our tests on oxides, the gap in r²SCAN with a U missed measured ones by 0.5 eV on average, and was about as often too wide as too narrow."], "caution": "Some of these results are doubtful; see the notes after them.", "values": {"magnetic_order": "ferromagnetic", "kind_of_order_is_decided_in_this_method": false, "net_moment_μB_per_formula_unit": 4.0, "magnetisation_T": 0.38, "site_moments_μB": {"Fe": 3.4, "O": [0.1, 0.03, -0.02]}, "with_spin_orbit": {"sizes_of_spin_moments_μB": {"Fe": 3.4}, "net_spin_moment_μB_per_formula_unit": 4.0}, "without_it_on_the_same_k_points": {"sizes_of_spin_moments_μB": {"Fe": 3.4}, "net_spin_moment_μB_per_formula_unit": 4.0}, "list_of_orders_from_another_structure_or_filling": [{"order": "parallel spins", "energy_meV_per_magnetic_atom": 0}, {"order": "spins opposed in none of the Fe–Fe pairs at 5.09 Å and all at 6.10 Å", "energy_meV_per_magnetic_atom": 0.3}, {"order": "spins opposed in half of the Fe–Fe pairs at 5.09 Å and all at 6.10 Å", "energy_meV_per_magnetic_atom": 3.7}, {"order": "spins opposed in half of the Fe–Fe pairs at 5.09 Å and none at 6.10 Å", "energy_meV_per_magnetic_atom": 3.7}, {"order": "spins opposed in all of the Fe–Fe pairs at 5.09 Å and all at 6.10 Å", "energy_meV_per_magnetic_atom": 5.6}]}, "structure": {"cell": {"a": 5.146, "c": 10.799}, "sites": [["Sr", "2b", 0, 0, 0], ["Fe", "2c", "1/3", "2/3", 0.25], ["Te", "2d", "2/3", "1/3", 0.25], ["O", "12i", -0.0034, 0.379, 0.1495]], "relaxed_in": "r²SCAN+U (U = 2.5 eV on Fe)", "starting_structure": "a calculated one from the Alexandria database"}, "ground_state": {"method": "r²SCAN+U", "program": "dft", "energy_above_hull_meV_per_atom": 18}, "notes_on_the_results": {"notes": ["By their coarse meshes of k-points, the list's energies can be several meV off.", "The runs in the list of orders had another structure, spin state or filling of the orbitals than the ground state, so their energies don't measure the coupling of its spins.", "The magnetic order is undecided, since the lowest states are too close to rank with confidence. One of them has opposed spins and no net moment, and the values are for another.", "This is the lowest state found from 15 collinear starts. The list's distances and energies, per Fe, are from rougher runs with fewer k-points, on one structure close to the final one. With the two compared states relaxed and with the full k-points, the best other state lies 0.3 meV per Fe higher. The gap depends on the order: in r²SCAN+U and on the same k-points, another state, with opposed spins and no net moment, has a gap that is 0.17 eV wider. In the rougher runs, an opposed order at +3.7 meV per Fe has a gap in r²SCAN+U that is 0.33 eV wider than parallel spins'. The list leaves out further states, from +5.9 up.", "Parallel spins gain 91 meV per Fe on leaving the crystal's symmetry, under which the electrons share a degenerate level's orbitals equally. That comes from filling some of those orbitals rather than others, together with the distortion, and mostly from the filling if the atoms hardly move.", "A distortion to a lower symmetry strains the crystal by up to 2.6% and shifts atoms by up to 0.09 Å, which is averaged out in the structure that is given. Before that averaging, Fe has 6 O (2 at 1.88, 2 at 1.90 and 2 at 2.07 Å).", "The electrons with a U may settle in several states, and this is the lowest that a search found in this cell."]}}